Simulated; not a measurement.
{"formula": "LaCoAl4", "space_group": "Cmcm", "property": "relaxed structure and formation energy", "method": {"name": "r²SCAN", "program": "dft", "known_error": "On alloys and other crystals with few anions or none in our tests, it missed measured formation enthalpies by 0.05 eV per atom and volumes by 1.5% on average. Its competing phases and elements may have used any of our builds. Put on one zero, their energies agreed within 0.13 meV per atom in nine of ten, but about one magnetic run in fifty ended in another state."}, "notes": ["A learned potential took the relaxation's first steps, and DFT finished it. No distortion of lower symmetry was looked for, except any that an order of spins or orbitals brings, so the crystal may be unstable against one.", "The hull is built from a list of measured and predicted phases of these elements, in the same method. Most of those were relaxed by a learned potential and then loosely by DFT, which in a few left the potential's cell as it was.", "In our tests the cohesive energies of 22 transition metals missed by 0.4 eV per atom on average, and a compound carries its elements' errors in proportion.", "The states at the Fermi level are averaged over about 0.1 eV.", "A label such as Al1 counts that element's sites, in the structure's order.", "The formation energy is relative to double hcp La, ferromagnetic fcc Co (lower in r²SCAN than its usual form) and fcc Al.", "r²SCAN puts the magnetic metals Cr, Fe and Co too low in energy beside many of their compounds, so one that has been made can seem unstable, most of all where that element is among its competing phases. In our tests, the formation energies of CoSb, Co₂P, Zr₂Co, HfCo₂, FeGe, FeSi and Cr₃Si lay about 0.1 to 0.2 eV per atom above measured ones, but those of Pt's alloys with Cr or Fe (CrPt₃, FePt, FePt₃ and Fe₃Pt) lay about as far below."], "values": {"formation_energy_eV_per_atom": -0.452, "energy_above_hull_meV_per_atom": 51, "cohesive_energy_eV_per_atom": 4.29, "band_gap_eV": 0.0, "states_at_fermi_level_per_eV_per_atom": 0.37, "unenhanced_sommerfeld_coefficient_mJ_per_K2_per_mol_of_atoms": 0.87, "density_g_per_cm3": 4.61, "volume_Å3_per_atom": 18.35, "magnetic_order": "none", "dimensions_of_bonding": 3, "is_polar": false, "nearest_neighbours_Å": {"Co–Al": 2.29, "Al–Al": 2.57, "La–Al": 3.16}, "neighbours": {"La": "13 Al at 3.16 to 3.37 Å and 2 Co at 3.27 Å", "Co": "7 Al (1 at 2.29, 2 at 2.40 and 4 at 2.48 Å) and 2 La at 3.27 Å", "Al1": "6 Al (4 at 2.97 and 2 at 3.15 Å) and 4 La at 3.24 Å", "Al2": "1 Co at 2.29 Å, 8 Al (4 at 2.97 and 4 at 3.02 Å) and 3 La (1 at 3.20 and 2 at 3.37 Å) [distorted cuboctahedron]", "Al3": "3 Co (1 at 2.40 and 2 at 2.48 Å), 6 Al at 2.57 to 3.15 Å and 3 La (2 at 3.16 and 1 at 3.30 Å)"}, "shortest_distances_of_other_pairs_Å": {"Co–Co": 3.99}, "lowest_mixture_of_other_formulas": [{"formula": "LaAl3", "space_group": "P6_3/mmc", "share_of_atoms": 0.667, "formation_energy_eV_per_atom": -0.481, "structure_is_from": "the Materials Project"}, {"formula": "CoAl", "space_group": "Pm-3m", "share_of_atoms": 0.333, "formation_energy_eV_per_atom": -0.537, "structure_is_from": "the Materials Project"}], "energy_above_that_mixture_meV_per_atom": 48}, "measured": ["Measured on Al4CoLa (orthorhombic, Pmma): density 4.61 g/cm³.", "Measured on LaAl4Co (Pmma): volume 18.40 Å³/atom (diffraction)."], "structure": {"cell": {"a": 4.12, "b": 16.066, "c": 6.652}, "sites": [["La", "4c", 0, 0.3841, 0.25], ["Co", "4c", 0, 0.726, 0.25], ["Al", "4a", 0, 0, 0], ["Al", "4c", 0, 0.5832, 0.25], ["Al", "8f", 0, 0.195, 0.0565]], "relaxed_in": "r²SCAN", "before_relaxation": {"source": "a calculated one from the Alexandria database", "space_group": "Cmcm", "cell": {"a": 4.159, "b": 16.035, "c": 6.66}, "sites": [["La", "4c", 0, 0.3839, 0.25], ["Co", "4c", 0, 0.7257, 0.25], ["Al", "4a", 0, 0, 0], ["Al", "4c", 0, 0.5814, 0.25], ["Al", "8f", 0, 0.1936, 0.0556]]}}, "notes_on_the_results": {"notes": ["The crystal lies 51 meV per atom above another structure of this formula, a measured one (COD 1529171) in space group Pmma. That structure has a formation energy of −0.503 eV per atom and 18.1 Å³ per atom, and is listed with 12 atoms in its primitive cell. On its own mesh of k-points, that structure's gap is zero in r²SCAN.", "No lower state came from starting with parallel or opposed spins."]}, "run_times": {"relaxation_and_ground_state": ["The learned potential PET-OMat, first guess at the structure, which DFT may not use (12 atoms): 7 s on 4 vCPUs (AMD EPYC).", "r²SCAN single point, 9 runs (12 atoms): from 13 s (162 k-points, light settings) to 43 s (162 k-points, spin-polarised, light settings) on 4 vCPUs (Intel Xeon), summing to 4.1 min.", "r²SCAN single point, 4 runs (24 atoms, spin-polarised, light settings): from 7 s to 31 s (both of those: 96 k-points) on 16 vCPUs, summing to 85 s.", "r²SCAN relaxation, 2 runs (12 atoms): 14 s (162 k-points, 5 steps) and 16 s (384 k-points, 4 steps) on 16 vCPUs (Intel Xeon).", "r²SCAN single point with band energies (12 atoms, 200 k-points, bands at 186 k-points): 11 s on 16 vCPUs (Intel Xeon).", "Together these used 50 vCPU-minutes."]}}